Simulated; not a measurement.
{"formula": "K2Te", "space_group": "Fm-3m", "property": "relaxed structure and ground state", "method": {"name": "revPBE", "program": "dft", "in_general": "The crystal is relaxed with density functional theory in a plane-wave PAW code, using revPBE, a GGA functional, with spin. DFT starts from a learned potential's guess (PET-MAD or PET-OMat) where that lies near the starting structure, and from the starting structure too where the guess goes far. A few collinear magnetic orders are tried wherever a moment survives, and the relaxation keeps the starting symmetry unless such an order lowers it. All this is at 0 K, for perfectly ordered crystals, without zero-point energy, spin–orbit coupling, a Hubbard U or long-range dispersion forces.", "caveats": ["Spin–orbit coupling, which is left out, may narrow this gap. In our tests on 257 tellurides, pooled over methods from PBE and r²SCAN to hybrids and G₀W₀, it took 0.2 eV off the gap in the median, and up to 0.6."]}, "values": {"volume_Å3_per_atom": 49.07, "density_g_per_cm3": 2.32, "formation_energy_eV_per_atom": -1.043, "band_gap_eV": 2.23, "least_direct_gap_eV": 2.26, "magnetic_order": "none"}, "structure": {"cell": {"a": 8.382}, "sites": [["K", "8c", 0.25, 0.25, 0.25], ["Te", "4a", 0, 0, 0]], "relaxed_in": "revPBE", "starting_structure": "a measured one from the Crystallography Open Database", "before_relaxation": {"space_group": "Fm-3m", "cell": {"a": 8.152}, "sites": [["K", "8c", 0.25, 0.25, 0.25], ["Te", "4a", 0, 0, 0]]}}, "measured": ["Measured at an unlisted temperature: a = 8.152 Å (Zintl et al., Zeitschrift für Elektrochemie und angewandte physikalische Chemie 40, 588, 1934; COD 1011377). Cells that old were often given in kX units, and so may be 0.2% too short. The relaxed volume is 8.7% larger."], "notes_on_the_results": {"notes": ["Relaxed K₂Te: space group Fm-3m, 3 atoms in the primitive cell, 49.07 Å³ per atom, 2.32 g/cm³", "Neighbours: K has 4 Te at 3.63 Å [KTe₄ tetrahedron]. Te has 8 K at 3.63 Å [TeK₈ cube].", "Formation energy: −1.043 eV per atom, from bcc K (space group Im-3m) and trigonal Te (space group P3_121).", "Magnetism: no moments survive from a start with parallel spins.", "Band gap (revPBE): 2.23 eV, indirect, from L to Γ. The least direct gap is 2.26 eV, at Γ. Spin–orbit coupling, which is left out, may narrow this gap. In our tests on 257 tellurides, pooled over methods from PBE and r²SCAN to hybrids and G₀W₀, it took 0.2 eV off the gap in the median, and up to 0.6."]}, "run_times": {"this_calculation": ["revPBE single point (3 atoms, 4×4×4 k-mesh, spin-polarised): 3 s on 4 vCPUs (AMD EPYC).", "revPBE relaxation, 2 runs (3 atoms): 3 s (4×4×4 k-mesh, 5 steps) and 3 s (7×7×7 k-mesh, 2 steps) on 4 vCPUs (AMD EPYC).", "revPBE single point with band energies, 2 runs (3 atoms, 4×4×4 k-mesh): 3 s (bands at 33 k-points) and 3 s (bands at 16 k-points) on 4 vCPUs (AMD EPYC).", "Together these used 60 vCPU-seconds."]}}